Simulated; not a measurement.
{"formula": "Al4SbAs3", "space_group": "P-43m", "property": "a calculation that gave no result", "of": {"calculation": "a search for hops in a learned potential", "settings": {"ion": "As", "by": "vacancy"}}, "method": {"name": "a search for hops in a learned potential, for the crystal as relaxed in r²SCAN+rVV10", "program": "UPET 0.3.1, and the DFT code"}, "notes": ["The remaining notes are on the crystal's structure and ground state.", "Without spin–orbit coupling, a narrow gap in r²SCAN+rVV10 of a compound of Sb, Te, Hg or Tl can be too wide as well as too narrow.", "With spin–orbit coupling a gap in r²SCAN+rVV10 is usually too narrow, so it needn't be nearer the real one than the gap without."], "structure": {"cell": {"a": 5.79}, "sites": [["Al", "4e", 0.2591, 0.2591, 0.2591], ["Sb", "1a", 0, 0, 0], ["As", "3c", 0, 0.5, 0.5]], "relaxed_in": "r²SCAN+rVV10", "starting_structure": "an ordered model of a disordered alloy, made by putting other elements into a structure from the Materials Project or the Crystallography Open Database and relaxing it with the learned potential PET-OMat"}, "ground_state": {"method": "r²SCAN+rVV10", "program": "dft", "energy_above_hull_meV_per_atom": 30, "magnetic_order": "none"}, "notes_on_the_results": {"notes": ["No barrier is given for As by vacancies, since the search in the learned potential failed to reach the saddle of a hop that may decide the barrier, and a second search, in PET-OMat, gave no sound path either. So DFT had no sound path to calculate. The search ran in the learned potential PET-MAD, in a supercell of 64 atoms that repeats every 11.6 Å, with the crystal's lattice held. The vacancy and its saddles were then relaxed again in a cell of 256 atoms (20.1 Å), whose energies are given. The potential has no notion of charge. Energies are counted from the vacancy's lowest form. The lowest hop is one of 5.79 Å along ⟨100⟩, with its saddle at 3.80 eV. Of 3 candidate hops, 1 was followed to a saddle. As the potential relaxes them, without DFT, the hops that it followed to a saddle cross the crystal along ⟨100⟩ at 3.80 eV, which is at best an upper limit. That figure doesn't count as a value. Halfway along, and roughly relaxed by the potential in the smaller cell, one hop whose saddle wasn't reached lies at 2.24 eV. The search broke down there, so that is no result. Its band had its highest image at 2.49 eV when given up, which is no result either. The search was then repeated with PET-OMat as the potential. As the potential relaxes them, without DFT, the hops that it followed to a saddle cross the crystal along ⟨100⟩ at 3.58 eV, which is at best an upper limit. That figure doesn't count as a value. Halfway along, and roughly relaxed by the potential in the smaller cell, one hop whose saddle wasn't reached lies at 1.94 eV. The search broke down there, so that is no result. Its band had its highest image at 2.24 eV when given up, which is no result either. Every barrier, place, length and energy here, but the perfect crystal's, comes from structures that the learned potential relaxed and DFT didn't. Fixed settings of the search for hops, unless a run says otherwise: BFGS relaxes the defect's forms to 0.015 eV/Å or for 150 steps, whichever comes first. A band starts with 5 to 9 images between its ends, and has springs of 1 eV/Å² and the improved tangent. FIRE moves it to 0.3 eV/Å or for 25 steps, and then, with its top image climbing and looser limits for the others, to 0.04 eV/Å or for 80 steps. A band that passes a resting place is split there. A top image that hasn't settled is then moved on its own, by BFGS. A hop is given up if its ends relax to other places, if over 0.12 eV/Å is left on its top image, or if an atom jumps over 2.2 Å between images. In a larger cell BFGS relaxes each form and saddle to 0.01 eV/Å or for 110 steps, with a saddle kept from moving along its band. Any band still running 120 minutes into the search is stopped, and so is any relaxation at 180 minutes. Within one search, any second potential only recalculates the energies, with no atom moved, and its figures aren't given here."]}, "run_times": {"this_calculation": ["The learned potential PET-MAD, relaxations and nudged elastic bands for a vacancy's hops (63 atoms, at least 1 path, minima and saddles relaxed again with 255 atoms): 9.6 min on 16 vCPUs (Intel Xeon).", "The learned potential PET-OMat, relaxations and nudged elastic bands for a vacancy's hops (63 atoms, at least 2 paths, minima and saddles relaxed again with 255 atoms): 7.3 min on 16 vCPUs (AMD EPYC).", "Together these used 4.5 vCPU-hours."]}}